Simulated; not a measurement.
{"formula": "NiP5O14", "space_group": "P2_1/c", "property": "electric field gradients and quadrupole couplings", "method": {"name": "r²SCAN+U (U = 2.4 eV on Ni)", "program": "our DFT code", "known_error": "In our tests on 74 crystals, none a known magnet or with a U, 83 quadrupole couplings lay typically 10% from the measured ones, but small ones can be far off, and in four salts with nearly degenerate d orbitals Fe's Mössbauer splittings were mostly 1.6 to 3 times too large."}, "notes": ["The gradients are for atoms at rest. Vzz is the tensor's principal value of largest size. A coupling is the size of eQVzz/h, for the isotope's tabulated quadrupole moment Q (Stone, IAEA, INDC(NDS)-0833, 2021). A site's number counts its element's sites in the structure's order.", "The gradient at Ni is less sure than the known error says. In our repeats of gradients over 0.3 × 10²¹ V/m² that passed our other checks, our DFT code's and VASP's sizes differed by over a quarter at 17 of 48 sites of Ni and 12 of 44 of Ir, against 4% of all others.", "The gradients are those of the magnetic state, whose order, uneven filling of the orbitals or slight distortion can give a site a gradient or an asymmetry that the structure's symmetry forbids. Where it makes a site's atoms differ, the largest is given. An NQR line leaves out the hyperfine field of that order, which would split it.", "The remaining notes are on the crystal's structure and ground state.", "In our tests on oxides of divalent Mn or Ni, the gap in r²SCAN with a U was mostly too narrow, by up to 1.8 eV.", "r²SCAN+U can choose the wrong magnetic order, or give one to a crystal that really has none."], "caution": "Some of these results are doubtful; see the notes after them.", "values": {"sites": {"Ni": {"Vzz_1e21_V_per_m2": -2.16, "asymmetry": 0.15, "isotope": "61Ni", "quadrupole_coupling_size_MHz": 8.45, "highest_NQR_line_MHz": 4.24}, "P1": {"Vzz_1e21_V_per_m2": -5.4, "asymmetry": 0.08}, "P2": {"Vzz_1e21_V_per_m2": -9.61, "asymmetry": 0.4}, "P3": {"Vzz_1e21_V_per_m2": -6.86, "asymmetry": 0.73}, "P4": {"Vzz_1e21_V_per_m2": -9.09, "asymmetry": 0.41}, "P5": {"Vzz_1e21_V_per_m2": -6.66, "asymmetry": 0.27}, "O1": {"Vzz_1e21_V_per_m2": 8.68, "asymmetry": 0.32, "Vzz_axis": "towards a neighbouring P", "isotope": "17O", "quadrupole_coupling_size_MHz": 5.37, "highest_NQR_line_MHz": 1.58}, "O2": {"Vzz_1e21_V_per_m2": 8.37, "asymmetry": 0.28, "Vzz_axis": "towards a neighbouring P", "isotope": "17O", "quadrupole_coupling_size_MHz": 5.18, "highest_NQR_line_MHz": 1.53}, "O3": {"Vzz_1e21_V_per_m2": 13.4, "asymmetry": 0.38, "Vzz_axis": "at 22° to its shortest bond (to P)", "isotope": "17O", "quadrupole_coupling_size_MHz": 8.29, "highest_NQR_line_MHz": 2.42}, "O4": {"Vzz_1e21_V_per_m2": 13.5, "asymmetry": 0.42, "Vzz_axis": "at 23° to its shortest bond (to P)", "isotope": "17O", "quadrupole_coupling_size_MHz": 8.37, "highest_NQR_line_MHz": 2.43}, "O5": {"Vzz_1e21_V_per_m2": 13.9, "asymmetry": 0.38, "Vzz_axis": "at 22° to its shortest bond (to P)", "isotope": "17O", "quadrupole_coupling_size_MHz": 8.62, "highest_NQR_line_MHz": 2.52}, "O6": {"Vzz_1e21_V_per_m2": 9.23, "asymmetry": 0.25, "Vzz_axis": "towards a neighbouring P", "isotope": "17O", "quadrupole_coupling_size_MHz": 5.71, "highest_NQR_line_MHz": 1.69}, "O7": {"Vzz_1e21_V_per_m2": 8.19, "asymmetry": 0.84, "Vzz_axis": "towards a neighbouring P", "isotope": "17O", "quadrupole_coupling_size_MHz": 5.07, "highest_NQR_line_MHz": 1.38}, "O8": {"Vzz_1e21_V_per_m2": 13.9, "asymmetry": 0.26, "Vzz_axis": "at 21° to its shortest bond (to P)", "isotope": "17O", "quadrupole_coupling_size_MHz": 8.62, "highest_NQR_line_MHz": 2.55}, "O9": {"Vzz_1e21_V_per_m2": 8.48, "asymmetry": 0.06, "Vzz_axis": "towards a neighbouring P", "isotope": "17O", "quadrupole_coupling_size_MHz": 5.25, "highest_NQR_line_MHz": 1.57}, "O10": {"Vzz_1e21_V_per_m2": 14.9, "asymmetry": 0.17, "Vzz_axis": "at 17° to its shortest bond (to P)", "isotope": "17O", "quadrupole_coupling_size_MHz": 9.24, "highest_NQR_line_MHz": 2.76}, "O11": {"Vzz_1e21_V_per_m2": -10.5, "asymmetry": 0.62, "Vzz_axis": "at 88° to its shortest bond (to P)", "isotope": "17O", "quadrupole_coupling_size_MHz": 6.5, "highest_NQR_line_MHz": 1.83}, "O12": {"Vzz_1e21_V_per_m2": 14.5, "asymmetry": 0.18, "Vzz_axis": "at 17° to its shortest bond (to P)", "isotope": "17O", "quadrupole_coupling_size_MHz": 9.0, "highest_NQR_line_MHz": 2.68}, "O13": {"Vzz_1e21_V_per_m2": -8.1, "asymmetry": 0.35, "Vzz_axis": "at 90° to its shortest bond (to P)", "isotope": "17O", "quadrupole_coupling_size_MHz": 5.01, "highest_NQR_line_MHz": 1.47}, "O14": {"Vzz_1e21_V_per_m2": 9.18, "asymmetry": 0.1, "Vzz_axis": "towards a neighbouring P", "isotope": "17O", "quadrupole_coupling_size_MHz": 5.68, "highest_NQR_line_MHz": 1.7}}}, "structure": {"cell": {"a": 9.615, "b": 8.158, "c": 15.119, "beta": 121.75}, "sites": [["Ni", "4e", 0.1998, 0.2081, -0.0017], ["P", "4e", 0.0561, 0.2203, 0.6451], ["P", "4e", 0.1507, 0.5585, 0.6428], ["P", "4e", 0.2783, 0.5945, 0.9675], ["P", "4e", 0.305, 0.067, 0.8371], ["P", "4e", 0.4093, 0.7244, 0.8383], ["O", "4e", 0.0307, 0.6865, 0.6268], ["O", "4e", 0.101, 0.1655, 0.5712], ["O", "4e", 0.1092, 0.1025, 0.189], ["O", "4e", 0.1206, 0.1125, 0.7447], ["O", "4e", 0.1335, 0.7222, 0.8991], ["O", "4e", 0.1793, 0.5083, 0.5598], ["O", "4e", 0.2174, 0.0759, 0.4367], ["O", "4e", 0.2938, 0.6236, 0.3042], ["O", "4e", 0.3111, 0.0785, 0.9368], ["O", "4e", 0.3238, 0.6036, 0.7454], ["O", "4e", 0.3643, 0.6277, 0.0819], ["O", "4e", 0.3996, 0.6424, 0.9297], ["O", "4e", 0.4272, 0.1527, 0.8215], ["O", "4e", 0.4214, 0.2429, 0.1292]], "relaxed_in": "r²SCAN+U (U = 2.4 eV on Ni)", "starting_structure": "a calculated one from the Alexandria database"}, "ground_state": {"method": "r²SCAN+U", "program": "our DFT code", "energy_above_hull_meV_per_atom": 64, "magnetic_order": "ferromagnetic", "kind_of_order_is_decided_in_this_method": false}, "notes_on_the_results": {"notes": ["By Löwdin's projections, O10's p orbital along the axis of Vzz holds 1.47 electrons, and the two across it 1.81 each on average; O12's p orbital along the axis of Vzz holds 1.48 electrons, and the two across it 1.81 each on average; O5's p orbital along the axis of Vzz holds 1.48 electrons, and the two across it 1.81 each on average. These counts move charge from anions to cations, so they compare only between sites with like neighbours, and to about 0.03 electron. In our tests such counts followed large changes of a gradient, but not always those of about 10%.", "Where the asymmetry is near 1, Vzz's sign and axis say little.", "The remaining notes are on the crystal's structure and ground state.", "The magnetic order is undecided, since the lowest states are too close to rank with confidence.", "The electrons with a U may settle in several states, and this is the lowest that a search found in this cell."]}, "run_times": {"this_property": ["Our DFT code, r²SCAN+U single point with electric field gradients (80 atoms, 48 k-points, spin-polarised): 6.2 min on 16 vCPUs (Intel Xeon).", "Our DFT code, r²SCAN+U single point (80 atoms, 48 k-points, spin-polarised): 3.8 min on 16 vCPUs (AMD EPYC).", "Together these used 2.7 vCPU-hours."]}}